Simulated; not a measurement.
{"formula": "La3MnGa5O14", "space_group": "P321", "property": "dielectric response", "method": {"name": "r²SCAN+U (U = 1.7 eV on Mn) finite displacements for the vibrations and the Born charges, by forces and Berry phases, and HSE06 perturbation theory for the electronic permittivity, at 0 K, in its magnetic order", "program": "dft", "known_error": "In our tests of this method on magnetic insulators in which HSE06 gave a value, most of them with a U, the electronic permittivity was typically 5% from the measured one (12 crystals, whose mean errors reached 10%), and the static one typically 7% (15, many measured at room temperature, whose mean errors reached 21%)."}, "notes": ["Perturbation theory here doesn't take r²SCAN with spin, so the electronic permittivity is HSE06's, on the same structure.", "The indices and the reflectance, at normal incidence, hold well below the gap and above the vibrations, and the polarisability is by Clausius and Mossotti's relation. A single permittivity is a mean over directions, and the single index and the reflectance follow from the mean electronic permittivity. The principal indices are listed lowest first, and the birefringence is their spread.", "Tensors have x along a and y in the plane of a and b, and a Born tensor is that of the atom at its site's listed position, with a row for each direction of the field. An element's sites are numbered in the structure's order.", "The listed frequencies are harmonic, at Γ and transverse, with each degenerate set given once. Stability away from Γ wasn't calculated.", "The remaining notes are on the crystal's structure and ground state.", "In our tests on oxides, the gap in r²SCAN with a U missed measured ones by 0.5 eV on average, and was about as often too wide as too narrow.", "r²SCAN+U can choose the wrong magnetic order, or give one to a crystal that really has none."], "caution": "Some of these results are doubtful; see the notes after them.", "values": {"static_permittivity": null, "electronic_permittivity": 3.9, "ionic_permittivity": null, "refractive_index": 1.97, "principal_refractive_indices": [1.96, 1.96, 2.001], "birefringence": 0.042, "reflectance_below_the_gap": 0.107, "electronic_polarisability_Å3_per_formula_unit": 34.9, "static_permittivity_tensor": null, "electronic_permittivity_tensor": [[3.84, 0, 0], [0, 3.84, 0], [0, 0, 4.01]], "born_charges_e": [{"site": "La", "mean": 4.18, "tensor": [[5.0, 0, 0], [0, 4.09, -0.24], [0, -0.23, 3.45]]}, {"site": "Mn", "mean": 3.67, "tensor": [[3.38, 0, 0], [0, 3.38, 0], [0, 0, 4.26]]}, {"site": "Ga1", "mean": 2.67, "tensor": [[2.55, -0.06, 0], [0.06, 2.55, 0], [0, 0, 2.93]]}, {"site": "Ga2", "mean": 3.1, "tensor": [[3.28, 0, 0], [0, 2.35, 0.33], [0, -0.17, 3.65]]}, {"site": "O1", "mean": -2.25, "tensor": [[-2.23, 0.09, 0], [-0.09, -2.23, 0], [0, 0, -2.31]]}, {"site": "O2", "mean": -2.18, "tensor": [[-1.69, 0.26, 0.47], [0.3, -2.47, 0.49], [0.35, 0.56, -2.38]]}, {"site": "O3", "mean": -2.21, "tensor": [[-2.44, 0.27, 0.13], [0.17, -2.11, -0.34], [0.04, -0.29, -2.08]]}], "infrared_active_frequencies_cm-1": [21, 94, 103, 109, 110, 120, 147, 162, 177, 180, 200, 202, 234, 240, 264, 271, 298, 305, 332, 359, 399, 428, 461, 466, 485, 499, 545, 618, 619, 654, 667, 706, 732, 753], "permittivity_that_each_adds": null, "other_optical_frequencies_cm-1": [119, 176, 209, 235, 334, 500, 585, 672, 701, 770], "highest_polar_longitudinal_frequency_cm-1": 763}, "structure": {"cell": {"a": 8.22, "c": 5.08}, "sites": [["La", "3e", 0.4203, 0, 0], ["Mn", "1a", 0, 0, 0], ["Ga", "2d", "1/3", "2/3", 0.4688], ["Ga", "3f", 0.7631, 0, 0.5], ["O", "2d", "1/3", "2/3", 0.8233], ["O", "6g", 0.0773, 0.2122, 0.7702], ["O", "6g", 0.1487, 0.6942, 0.3055]], "relaxed_in": "r²SCAN+U (U = 1.7 eV on Mn)", "starting_structure": "a guess, made by putting other elements into another crystal's structure, and relaxing or resizing it with learned potentials"}, "ground_state": {"method": "r²SCAN+U", "program": "dft", "energy_above_hull_meV_per_atom": 0, "magnetic_order": "antiferromagnetic"}, "notes_on_the_results": {"notes": ["The static permittivity is too unsure to count as a result. A polar vibration, at 21 cm⁻¹, is too near zero to tell whether the crystal would distort, since for such a vibration a real frequency under 28 cm⁻¹ can't be told from an imaginary one. As calculated, the static permittivity would be 18.0 in the plane of a and b and 131 along c, with a mean of 55.8. The polar vibrations' mean frequency, weighted by what each adds and taken over inverse squares, is only roughly 23 cm⁻¹.", "The lowest optical vibration's kinetic energy is 69% O and 24% La, and the highest one's 95% O.", "For comparison, the crystal was relaxed again and calculated wholly in PBEsol, with a U of 3.9 eV on Mn. Its volume there is 1.1% smaller. Its gap on the k-mesh is then 2.44 eV. That gives a mean electronic permittivity of 4.52 and no firm static one, with the lowest vibration at 13i cm⁻¹. That relaxation, and any run in PBEsol with phonons or Berry phases, count in this record's times, but not in its values."]}, "run_times": {"this_property": ["r²SCAN+U finite-difference Γ-point phonons with their ground state (46 atoms, 36 k-points, spin-polarised): 8.2 min on 16 vCPUs (AMD EPYC).", "r²SCAN+U single point with Berry-phase polarisation, 24 runs (46 atoms, 48 k-points, spin-polarised): 24 s to 2.8 min each on 16 vCPUs, summing to 34 min.", "HSE06 single point (46 atoms, 9 k-points, spin-polarised): 74 s on 16 vCPUs (Intel Xeon).", "HSE06 DFPT permittivity and Born charges with their ground state (46 atoms, 9 k-points, further k-points of its own for the field's response, spin-polarised): 11 min on 32 vCPUs (Intel Xeon).", "PBEsol+U single point (46 atoms, 18 k-points, spin-polarised): 29 s on 4 vCPUs (AMD EPYC).", "PBEsol+U single point (46 atoms, 100 k-points, spin-polarised): 25 s on 16 vCPUs (AMD EPYC).", "PBEsol+U relaxation (46 atoms, 18 k-points, spin-polarised, 6 steps): 17 s on 16 vCPUs (AMD EPYC).", "PBEsol+U single point with band energies, 2 runs (46 atoms, 100 k-points, spin-polarised): 60 s (bands at 38 k-points) and 83 s (bands at 35 k-points) on 16 vCPUs (AMD EPYC).", "PBEsol+U DFPT Γ-point phonons, permittivity and Born charges with their ground state (46 atoms, 36 k-points, further k-points of its own for the field's response, spin-polarised): 9.2 min on 16 vCPUs (Intel Xeon).", "Together these used 20 vCPU-hours."]}}